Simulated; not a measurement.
{"formula": "Zr6MnGa2", "space_group": "P-62m", "property": "magnetocrystalline anisotropy and orbital moments", "method": {"name": "r²SCAN with spin–orbit coupling, in the projected form, by second variation, summed by tetrahedra", "program": "dft", "known_error": "On 20 ferromagnetic metals in our tests, given their measured structures and orders, it had the measured easy direction for 16 and the anisotropy constant within a factor of two for 10, but another order can reverse its sign. r²SCAN has no unique form for spins that can tilt. On 60 random magnets with small cells, in the DFT code but with smearing, older PAW data and coarser k-meshes, the spin–orbit part in its multicollinear form, which we trust less, differed from the projected form's by a median of 21%, and had the other sign for 6. In the projected form, second variation came within 10% of self-consistent runs for 56 of the 58 of those that had both."}, "notes": ["The anisotropy is for 0 K, and includes the dipolar energy. We haven't tested the orbital moments against measurements.", "An element's sites are numbered as they come in the structure.", "The remaining notes are on the crystal's structure and ground state.", "r²SCAN can give a metal moments that are too large, or that the real one lacks, and can choose the wrong order."], "values": {"anisotropy_constant_MJ_per_m3": 0.075, "anisotropy_energy_meV_per_magnetic_atom": 0.085, "easy_axis": "a", "hard_axis": "[120]", "direction_is_clear_of_the_k_point_error": true, "orbital_moments_μB": {"spins along a": {"Zr1": -0.001, "Zr2": -0.009, "Mn": -0.003}, "spins along c": {"Zr1": -0.004, "Zr2": -0.007, "Mn": -0.006}}}, "structure": {"cell": {"a": 7.762, "c": 3.492}, "sites": [["Zr", "3f", 0.4011, 0, 0], ["Zr", "3g", 0.7473, 0, 0.5], ["Mn", "1a", 0, 0, 0], ["Ga", "2d", "1/3", "2/3", 0.5]], "relaxed_in": "r²SCAN", "starting_structure": "a calculated one from the Alexandria database"}, "ground_state": {"method": "r²SCAN", "program": "dft", "energy_above_hull_meV_per_atom": 57, "magnetic_order": "antiferromagnetic"}, "notes_on_the_results": {"notes": ["In the calculated order, spins are parallel out to 6.98 Å, and opposed in 2/3 of the Mn–Mn pairs at 7.76 Å and in 2/3 at 8.51 Å. The real crystal's pattern can be another.", "Spin–orbit coupling is added to the collinear state by second variation. In r²SCAN the spin moments within atomic spheres are Zr1 ±0.06 and ±0.02; Zr2 ±0.20 and ±0.15; Mn ±2.45 μB.", "The easiest direction is a. Spins along c cost 0.085 meV per magnetic atom more, and along [120], the hardest, 0.125. The barrier between the first two is K = 0.075 MJ/m³, to within about 0.010 from the k-points and how they are summed. The order has less symmetry than the crystal, and this is for the domain whose spins are reversed by the shortest step along [110] and kept by that along a.", "In meV per magnetic atom, the energy along c less that along a is made of +0.076 from spin–orbit coupling in second variation with smearing, +0.023 from removing the smearing and −0.014 from the dipolar fields between the atoms (without a sample's shape). Half the change in each element's spin–orbit energy is Zr +0.025, Mn +0.031, Ga +0.016. That splits what two elements cause together equally between them, and would add up to the first part if second order were exact.", "Orbital moments are means over a site's atoms, projected on orthogonalised (Löwdin) atomic orbitals, in second variation, and positive where parallel to the atom's spin.", "The dipolar part is summed over the spin density of the run without spin–orbit coupling. It leaves out each atom's field on itself, taking an atom to be all the points that lie nearest to it. With touching spheres as the atoms, it would be −0.011 meV per magnetic atom, in place of −0.014.", "In its projected form, r²SCAN sees the spin density only along the direction that is being tested, so a tilt of the spins away from that direction has no exchange field.", "The finest k-mesh has 1,320 points. The directions' energies are summed on it by tetrahedra, which have no smearing but converge more slowly with the k-mesh. The density, the spin and orbital moments and the elements' shares have a Gaussian smearing of 0.1 eV. The PAW data and the cutoff, of 528 eV, are the defaults of the DFT code."]}, "run_times": {"this_property": ["r²SCAN single point (18 atoms, 165 k-points, spin-polarised): 54 s on 8 vCPUs (Intel Xeon).", "NumPy and SciPy, dipolar sum over the spin density: 7 s on 8 vCPUs (Intel Xeon).", "r²SCAN single point with force-theorem magnetic anisotropy, continued from the converged state (18 atoms, 165 k-points, 1,320-point k-mesh for the non-self-consistent bands, spin-polarised): 13 min on 8 vCPUs (Intel Xeon).", "Together these used 1.9 vCPU-hours."]}}